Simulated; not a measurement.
{"formula": "K3Ac2BiS6", "space_group": "C2/m", "property": "refractive index and optical absorption", "method": {"name": "r²SCAN+rVV10 by independent particles, moved to HSE06's gap, without excitons, local fields, phonons or spin–orbit coupling", "program": "dft", "known_error": "In our tests on 54 crystals with direct gaps over 1.2 eV, it missed the refractive index measured below the gap by 3% on average, while Abbe numbers were about a quarter too high, and absorption near the edge was often only half the measured."}, "notes": ["If p, d or f levels of Bi form a band edge, spin–orbit coupling mixes them, which can brighten a weak or forbidden transition, though not one that parity forbids, and can shrink the spread between polarisations.", "The onsets share the error of HSE06's gap. In our tests on 56 compounds of Tl, Pb or Bi, HSE06 without spin–orbit coupling missed the measured gap by 0.5 eV on average, and was usually too wide.", "Coordinates of k are in the reciprocal axes of the conventional cell.", "The remaining notes are on the crystal's structure and ground state.", "Without spin–orbit coupling, the gap in r²SCAN+rVV10 of a compound of Pb, Bi or Po can be far wider than the real one, as it is in PbTe and Bi₂Te₃.", "With spin–orbit coupling a gap in r²SCAN+rVV10 is usually too narrow, so it needn't be nearer the real one than the gap without."], "caution": "Some of these results are doubtful; see the notes after them.", "values": {"refractive_index_at_long_wavelengths": 2.27, "electronic_permittivity": 5.15, "refractive_index_at_589_nm": 2.4, "refractive_index_at_589_nm_by_polarisation": {"perpendicular to the ab plane": 2.29, "along a": 2.45, "along b": 2.45}, "birefringence_at_long_wavelengths": 0.129, "birefringence_at_589_nm": 0.163, "abbe_number": 13, "onset_of_direct_absorption_at_1_per_μm_eV": 3.96, "onset_above_band_gap_eV": 0.15, "onset_of_direct_absorption_at_10_per_μm_eV": 4.1, "direct_absorption_at_589_nm_per_μm": 0, "efficiency_of_an_ideal_solar_cell_0.5_μm_thick_by_direct_absorption_percent": 0.0}, "structure": {"cell": {"a": 7.462, "b": 12.924, "c": 7.721, "beta": 108.79}, "sites": [["K", "2a", 0, 0, 0], ["K", "4g", 0, 0.3349, 0], ["Bi", "2d", 0, 0.5, 0.5], ["Ac", "4h", 0, 0.1668, 0.5], ["S", "4i", 0.2503, 0, 0.716], ["S", "8j", 0.2333, 0.3391, 0.7174]], "relaxed_in": "r²SCAN+rVV10", "starting_structure": "a calculated one from the Alexandria database"}, "ground_state": {"method": "r²SCAN+rVV10", "program": "dft", "energy_above_hull_meV_per_atom": 3, "magnetic_order": "none"}, "notes_on_the_results": {"notes": ["Every transition is moved up by 0.49 eV, which makes the least direct gap 3.96 eV, as in HSE06. The band gap in HSE06 is 3.81 eV, and without phonons nothing is absorbed between the two.", "The transition across r²SCAN+rVV10's least direct gap, at a point near k = (0, 0.8, 0), is weak: its Kane energy 2|p|²/m is 0.54 eV, as a mean over polarisations. The first transition at that point whose mean Kane energy is 1 eV or more lies 0.29 eV higher.", "Some polarisation reaches 1 per μm at 3.96 eV, and at 4.08 eV all of them do, a spread of 0.12 eV. The first polarisation lies along b and the last perpendicular to the ab plane, 90° apart.", "Up to 11 eV, the mean ε₂, smoothed by 0.1 eV, has peaks of 13 at 5.0 eV, 6.2 at 7.8 eV and 5.0 at 8.9 eV.", "Spin–orbit coupling, which is left out, narrows the least direct gap by 0.75 eV, and may move the onsets by as much. A solar cell's efficiency could be far from this one."]}, "run_times": {"this_property": ["HSE06 single point with band energies (12 atoms, 3×3×3 k-mesh, bands at 9 k-points): 25 s on 16 vCPUs (AMD EPYC).", "r²SCAN+rVV10 single point with independent-particle optics, 2 runs (12 atoms, 60 k-points): 46 s (1 k-point for the optics, 51 empty bands) and 17 min (87 empty bands, k·p interpolation between the k-points) on 4 vCPUs (AMD EPYC).", "Together these used 77 vCPU-minutes."]}}